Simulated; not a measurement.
{"conductor": "Cu (fcc)", "boundary": "Σ3 (111)[1-10] symmetric tilt boundary (the coherent twin)", "disorientation_deg": 60.0, "guest": "W", "series": ["The resistance that guests add to the Σ3 (111)[1-10] symmetric tilt boundary of Cu (fcc)", "The resistance that W adds to conductors' grain boundaries"], "method": "Landauer transmission at zero bias between two semi-infinite perfect crystals, from plane-wave PAW DFT in our DFT code, in r²SCAN, PBEsol and LAK (the meta-GGA of Lebeda, Aschebrock and Kümmel), all on one structure. The junction's potential comes from a slab of 69 atoms, with about 15 Å or more of each crystal, k-points that span 38 Å or more, a Gaussian smearing of 0.1 eV and no search for lower electronic states. Each crystal's potential comes from a bulk run of its own. The plane waves fade out smoothly around 450 eV in r²SCAN, 360 eV in PBEsol and 570 eV in LAK. The conductance per area, G, is averaged over the electrons' energies at 300 K, with the atoms at rest, and is summed over 917 inequivalent k-points in r²SCAN, which the program refined. With G₁ and G₂ the perfect crystals' ballistic conductances, the specific resistance is 1/G − (1/G₁ + 1/G₂)/2, a formula that takes the arriving electrons' directions to be randomised. 1 fΩ m² is 10⁻¹⁵ Ω m². Those sizes and methods are of the cell with 6.02 guests per nm². The clean boundary has the same cutoffs, in its own repeat.", "structure_found_by": "The clean boundary is flat, ordered and at 0 K. 3,379 trials on interatomic potentials, ranked by the learned potential PET-MAD, proposed its forms. r²SCAN relaxed the best in a periodic bicrystal, whose boundaries are about 12 Å apart, and this is the lowest that ended soundly, or the simplest that ties with it. It was then set between two perfect crystals at r²SCAN's lattice, which were held at the offset of that bicrystal's grains, and r²SCAN relaxed the 19 Å between them again, in a slab with about 7 Å or more of each. At 1.51 guests per nm², a learned potential proposed the guest's sites, r²SCAN relaxed 2 of them, and the lowest sound one was taken. Each denser cell starts from that site in a smaller repeat, with no new search, so it needn't be the lowest form at its coverage, and whether it would form wasn't calculated. Every cell was relaxed as a bicrystal with guests at one of its two boundaries, whose grains could part and slide, and then between perfect crystals as the clean one was. The guests are an ordered array, and not a random one. The dilute guest had no moment over 0.1 μB, so no cell has spin.", "tests": "On 15 ordered grain boundaries in 11 conductors, 25 Å of each crystal in the slab changed the resistance by at most 0.5%. Relaxing a region about 10 Å thicker around each of those boundaries changed its resistance by at most 2%. As a second code, SIESTA with TBtrans repeated 200 of our smaller ordered boundaries in PBEsol, on the same structures and by the same formula. Of those, 95 had a guest, and 183 were drawn at random. It gave no result on 2 more. Our DFT code's whole resistance differed from SIESTA's by a median 1.3%, and by at most 20%. In seven null tests, in which the guest was the host's own atom in a shaken supercell, the resistance came within 1.5% of the clean boundary's, and our margin for a real change is twice that. Without the refined run, what the guests add in the main method moved by a median 0.2% of the clean boundary's resistance, and by at most 3%, in 51 cells of 19 cases. A null test at copper's coherent twin was then 3.6% off, so without that run the margin is 7% at a boundary that reflects under a tenth.", "lab_check": "We found no usable measurement of what a known amount of an impurity adds to a boundary's resistance. On elemental metals' clean boundaries this method missed its lab check, as in earlier studies, since real polycrystals resisted up to several times as much.", "the_dilute_site": {"about": "In r²SCAN, PBEsol and RPBE, on r²SCAN's structures, scaled to each method's lattice, at a fixed length and at 0 K. A negative energy favours the boundary over the guest's lowest site in the bulk. In 20 tests, twice the area moved such an energy by about 0.04 eV on average (3 to 6% of the mean size), and by 0.2 eV at most. The lab check above isn't of these energies.", "sort": "in place of Cu", "distance_from_the_boundary's_plane_A": 2.06, "segregation_energy_eV": {"r²SCAN": -0.03, "PBEsol": -0.03, "RPBE": -0.04}}, "by_coverage": [{"guests_per_nm2": 1.51, "guests'_spacing_along_their_rows_and_between_those_A": [8.8, 7.6], "doubts": ["Some of these results are doubtful; see the notes after them."], "results": {"r²SCAN": {"specific_resistance_fOhm_m2": 0.513, "conductance_per_fOhm_m2": 0.7095, "perfect_crystal's_ballistic_conductance_per_fOhm_m2": 1.12, "percent_of_channels_reflected": 36.4, "program's_estimate_of_the_k_sum's_error_in_the_conductance_percent": 0.8}, "PBEsol": {"specific_resistance_fOhm_m2": 0.517, "conductance_per_fOhm_m2": 0.707, "perfect_crystal's_ballistic_conductance_per_fOhm_m2": 1.11, "percent_of_channels_reflected": 36.6, "program's_estimate_of_the_k_sum's_error_in_the_conductance_percent": 0.8}, "LAK": {"specific_resistance_fOhm_m2": 0.512, "conductance_per_fOhm_m2": 0.7095, "perfect_crystal's_ballistic_conductance_per_fOhm_m2": 1.11, "percent_of_channels_reflected": 36.4, "program's_estimate_of_the_k_sum's_error_in_the_conductance_percent": 1.0}}, "clean_boundary's_specific_resistance_fOhm_m2": {"r²SCAN": 0.0251, "PBEsol": 0.0267, "LAK": 0.0257}, "added_resistance_fOhm_m2": {"r²SCAN": 0.488, "PBEsol": 0.49, "LAK": 0.487}, "added_as_percent_of_the_clean": {"r²SCAN": 1943, "PBEsol": 1840, "LAK": 1896}, "agreement": "All 3 methods with a value have it raise the resistance, by 1840% to 1943%.", "in_r²SCAN": {"guest's_neighbours_within_1.25_times_its_shortest_bonds_A": {"Cu": [2.56, 2.56, 2.56, 2.56, 2.56, 2.56, 2.57, 2.57, 2.57, 2.57, 2.57, 2.57]}, "widening_over_the_clean_boundary_A": 0.04, "grains'_slide_from_the_start_A": 0.0, "largest_change_in_a_distance_under_3.5_A_from_the_start_A": 0.01, "guest's_Bader_charge_e": 0.59}, "notes_on_the_results": {"doubts": ["In r²SCAN and PBEsol and LAK this cell or the clean one lacks the second, refined self-consistent run, so their difference is less sure."]}}, {"guests_per_nm2": 3.01, "guests'_spacing_along_their_rows_and_between_those_A": [5.1, 6.6], "doubts": ["Some of these results are doubtful; see the notes after them."], "results": {"r²SCAN": {"specific_resistance_fOhm_m2": 0.976, "conductance_per_fOhm_m2": 0.5341, "perfect_crystal's_ballistic_conductance_per_fOhm_m2": 1.12, "percent_of_channels_reflected": 52.1, "program's_estimate_of_the_k_sum's_error_in_the_conductance_percent": 0.7}, "PBEsol": {"specific_resistance_fOhm_m2": 0.98, "conductance_per_fOhm_m2": 0.5329, "perfect_crystal's_ballistic_conductance_per_fOhm_m2": 1.11, "percent_of_channels_reflected": 52.2, "program's_estimate_of_the_k_sum's_error_in_the_conductance_percent": 0.7}, "LAK": {"specific_resistance_fOhm_m2": 0.994, "conductance_per_fOhm_m2": 0.5289, "perfect_crystal's_ballistic_conductance_per_fOhm_m2": 1.12, "percent_of_channels_reflected": 52.6, "program's_estimate_of_the_k_sum's_error_in_the_conductance_percent": 0.7}}, "clean_boundary's_specific_resistance_fOhm_m2": {"r²SCAN": 0.0251, "PBEsol": 0.0267, "LAK": 0.0257}, "added_resistance_fOhm_m2": {"r²SCAN": 0.951, "PBEsol": 0.953, "LAK": 0.969}, "added_as_percent_of_the_clean": {"r²SCAN": 3786, "PBEsol": 3576, "LAK": 3773}, "agreement": "All 3 methods with a value have it raise the resistance, by 3576% to 3786%.", "in_r²SCAN": {"guest's_neighbours_within_1.25_times_its_shortest_bonds_A": {"Cu": [2.53, 2.53, 2.55, 2.55, 2.56, 2.56, 2.58, 2.58, 2.58, 2.58, 2.58, 2.59]}, "widening_over_the_clean_boundary_A": 0.1, "grains'_slide_from_the_start_A": 0.02, "largest_change_in_a_distance_under_3.5_A_from_the_start_A": 0.09, "guest's_Bader_charge_e": 0.55}, "notes_on_the_results": {"doubts": ["In r²SCAN and PBEsol and LAK this cell or the clean one lacks the second, refined self-consistent run, so their difference is less sure."]}}, {"guests_per_nm2": 6.02, "guests'_spacing_along_their_rows_and_between_those_A": [4.4, 3.8], "doubts": ["Some of these results are doubtful; see the notes after them."], "results": {"r²SCAN": {"specific_resistance_fOhm_m2": 1.36, "conductance_per_fOhm_m2": 0.4424, "perfect_crystal's_ballistic_conductance_per_fOhm_m2": 1.12, "percent_of_channels_reflected": 60.4, "program's_estimate_of_the_k_sum's_error_in_the_conductance_percent": 0.7}, "PBEsol": {"specific_resistance_fOhm_m2": 1.4, "conductance_per_fOhm_m2": 0.435, "perfect_crystal's_ballistic_conductance_per_fOhm_m2": 1.12, "percent_of_channels_reflected": 61.0, "program's_estimate_of_the_k_sum's_error_in_the_conductance_percent": 0.7}, "LAK": {"specific_resistance_fOhm_m2": 1.34, "conductance_per_fOhm_m2": 0.448, "perfect_crystal's_ballistic_conductance_per_fOhm_m2": 1.12, "percent_of_channels_reflected": 59.9, "program's_estimate_of_the_k_sum's_error_in_the_conductance_percent": 0.7}}, "clean_boundary's_specific_resistance_fOhm_m2": {"r²SCAN": 0.0251, "PBEsol": 0.0267, "LAK": 0.0257}, "added_resistance_fOhm_m2": {"r²SCAN": 1.34, "PBEsol": 1.38, "LAK": 1.31}, "added_as_percent_of_the_clean": {"r²SCAN": 5334, "PBEsol": 5164, "LAK": 5106}, "agreement": "All 3 methods with a value have it raise the resistance, by 5106% to 5334%.", "in_r²SCAN": {"guest's_neighbours_within_1.25_times_its_shortest_bonds_A": {"Cu": [2.53, 2.53, 2.53, 2.53, 2.53, 2.53, 2.6, 2.6, 2.6, 2.61, 2.61, 2.61]}, "widening_over_the_clean_boundary_A": 0.2, "grains'_slide_from_the_start_A": 0.01, "largest_change_in_a_distance_under_3.5_A_from_the_start_A": 0.1, "guest's_Bader_charge_e": 0.58}, "notes_on_the_results": {"doubts": ["In r²SCAN and PBEsol and LAK this cell or the clean one lacks the second, refined self-consistent run, so their difference is less sure."]}}], "the_boundary": {"about": "In r²SCAN, for the clean boundary in the periodic bicrystal. A bond joins atoms within 3.05 Å. An atom is disturbed if its neighbours lie, as a root mean square, over a tenth of the shortest bond from their places in either grain. So small an energy is sensitive to the k-points. ", "lattice_constants_A": [3.576, 3.576, 3.576], "energy_J_m2": 0.024, "excess_volume_A3_per_A2": 0.0, "repeat's_area_A2": 5.5, "the_boundary's_plane_is": "a mirror", "disturbed_atoms_per_nm2": 18.1, "net_bonds_missing_per_nm2": 0.0, "shortest_distances_A": {"bicrystal": {"Cu–Cu": 2.53}, "bulk": {"Cu–Cu": 2.53}}}, "structure_at_6.02_guests_per_nm2": {"guest's_place_among_the_atoms_between_counted_from_0": 9, "repeat_in_the_plane_A": [[3.7926, 2.1896, 0.0], [-3.7926, 2.1896, 0.0]], "lower_crystal": {"fills_the_heights_below_A": 3.077, "vectors_A": [[1.2642, -2.1896, 0.0], [2.5284, 0.0, 0.0], [1.2642, -0.7299, 2.0644]], "atoms_A": [["Cu", -0.008, 2.196, 6.174]]}, "atoms_between_A": [["Cu", -1.272, 2.926, 4.098], ["Cu", 1.256, 2.926, 4.117], ["Cu", -0.008, 0.737, 4.117], ["Cu", -0.01, 2.197, 6.173], ["Cu", -2.535, 2.197, 6.173], ["Cu", 2.52, 2.194, 6.173], ["Cu", -0.002, 3.659, 8.248], ["Cu", 1.25, 1.47, 8.248], ["Cu", -1.272, 1.46, 8.248], ["W", -1.273, 2.926, 10.397], ["Cu", 1.256, 2.926, 10.406], ["Cu", -0.009, 0.736, 10.406], ["Cu", -2.544, 2.192, 12.555], ["Cu", 2.519, 2.203, 12.556], ["Cu", -0.003, 2.192, 12.556], ["Cu", -1.274, 2.925, 14.611], ["Cu", 1.255, 2.925, 14.643], ["Cu", -0.009, 0.736, 14.643], ["Cu", -0.014, 3.653, 16.695], ["Cu", 1.258, 1.463, 16.695], ["Cu", -1.274, 1.47, 16.695], ["Cu", -0.006, 2.193, 18.76], ["Cu", -2.543, 2.193, 18.76], ["Cu", 2.518, 2.2, 18.76], ["Cu", -1.275, 2.925, 20.815], ["Cu", -0.011, 0.735, 20.826], ["Cu", 1.254, 2.925, 20.826]], "upper_crystal": {"fills_the_heights_above_A": 21.854, "vectors_A": [[-1.2642, 2.1896, 0.0], [-2.5284, 0.0, 0.0], [-1.2642, 0.7299, 2.0644]], "atoms_A": [["Cu", -0.011, 2.195, 18.757]]}}, "notes_on_the_results": {"doubts": ["In r²SCAN the guest hardly binds to this boundary, if at all, so it wouldn't gather there. Its site lies 2.1 Å from the plane."]}, "run_times": ["r²SCAN relaxation between two leads, in our DFT code, 2 runs (15 to 45 atoms): 8 to 138 s each on 16 vCPUs (AMD EPYC, Intel Xeon).", "r²SCAN relaxation of a bicrystal and its third vector, in our DFT code (144 atoms): 72 s on 32 vCPUs (AMD EPYC).", "r²SCAN relaxation of a bicrystal and its third vector, in our DFT code (144 atoms): 11 s on one H200.", "r²SCAN relaxation between two leads, in our DFT code, 2 runs (90 to 180 atoms): 148 to 623 s each on 32 vCPUs (AMD EPYC 9755).", "r²SCAN transmission in our DFT code, 2 runs (138 to 276 atoms): 1,454 to 6,058 s each on 32 vCPUs (AMD EPYC 9755).", "PBEsol transmission in our DFT code, 2 runs (138 to 276 atoms): 620 to 4,126 s each on 32 vCPUs (AMD EPYC, AMD EPYC 9755).", "LAK transmission in our DFT code, in which at least one calculation stopped for want of memory (276 atoms): 835 s on 32 vCPUs (AMD EPYC).", "LAK transmission in our DFT code (276 atoms): 233 s on one H100.", "r²SCAN transmission in our DFT code, 2 runs (23 to 69 atoms): 49 to 536 s each on 16 vCPUs (AMD EPYC, AMD EPYC 9R45).", "PBEsol transmission in our DFT code, 2 runs (23 to 69 atoms): 35 to 1,116 s each on 16 vCPUs (Intel Xeon, Intel Xeon 6975P-C).", "LAK transmission in our DFT code, 2 runs (23 to 69 atoms): 79 to 693 s each on 16 vCPUs (AMD EPYC, Intel Xeon).", "r²SCAN relaxation of a bicrystal and its third vector, in our DFT code, 4 runs (36 to 72 atoms): 10 to 137 s each on 16 vCPUs (AMD EPYC, Intel Xeon).", "LAK transmission in our DFT code (138 atoms): 1,191 s on 32 vCPUs (Intel Xeon)."]}